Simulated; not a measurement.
{"material": "amorphous SiO₂/largely crystalline HfO₂ with an oxide layer of 75% Y and 25% La", "family": "dipole layers between amorphous silica and largely crystalline hafnia", "design": {"dopant": "Y", "codopant": "La", "share": 25}, "added_cations_1e14_per_cm2": {"La": 1.81, "Y": 5.44}, "method": "Learned potentials made this structure. NEP89 quenched the two films, and PET-MAD relaxed them, and then, with every mass set to 25 u, melted the middle of the stack at 5000 K, held it at 3200 K for 4.5 ps, cooled it to 1400 K in 9 ps and then to 100 K, and relaxed it. r²SCAN at 500 eV (PAW, Γ point, dipole correction) then relaxed it for up to 12 steps, towards 0.12 eV/Å. Atoms tagged 0 stayed where the potentials put them, and those tagged 2 moved as one body. The undoped stacks' and crystalline oxides' values were calculated beforehand in the DFT code, with the same PAW files. A threshold shift is the vacuum step of a blank, which is the same stack with a layer of HfO₂, less this stack's.", "check_against_measurements": "This method missed its check: for six elements, differences between mean shifts were 0.32 V off, where 0.25 was allowed and predicting no change gives 0.44. That supports a large change's direction, and not its size. The other quantities are unchecked. Measured with Y alone, in other stacks: −0.14 V for 0.1 nm of its oxide, and −0.22 V for 0.7 nm (Zheng et al., IEEE Transactions on Electron Devices, 2022).", "limits": "There is no silicon channel, gate metal or fixed charge, and the layer was put at the interface by hand. The potentials have no explicit long-range electrostatics. PET-MAD's energies favour large dipoles more than r²SCAN's do, so it probably exaggerates differences between layers. The slab's free faces can set its gap. The melt's height is fixed by an assumed volume for each oxide, which the added thickness mostly repeats.", "note": "This is one small glass. Its step scatters from glass to glass by 0.6 to 1.2 V, depending on the layer, so only the mean of many is a prediction. A state's shares are as the DFT code divides it among the atoms, and another division would give other shares.", "zero_of_the_shifts": "The blank only adds HfO₂ to HfO₂, which should shift nothing, yet its vacuum step lies 0.26 ± 0.05 V from that of the stack with no layer, for an unknown cause. So the zero of these shifts is unsure by about that much, and those from the blank were mostly more negative than the measured ones.", "threshold_shift_of_all_cells_V": {"mean": -0.357, "standard_error": 0.072, "cells": 128, "mean_from_the_stack_with_no_layer": -0.092}, "r2SCAN": {"vacuum_step_hafnia_less_silica_eV": -0.038, "slab_gap_eV": 3.357, "highest_filled_state_shares": {"O": 0.95, "Si": 0.0, "Hf": 0.04, "Y": 0.0, "La": 0.0}, "lowest_empty_state_shares": {"O": 0.57, "Si": 0.4, "Hf": 0.0, "Y": 0.01, "La": 0.01}, "threshold_shift_V": -1.424, "largest_force_left_eV_per_angstrom": 0.066, "dopants": {"La": {"effective_coordination_number": 6.33, "oxygen_bond_angstrom": 2.479, "share_of_its_oxygens_on_Si": 0.43, "share_of_its_oxygens_on_Hf": 0.43}, "Y": {"effective_coordination_number": 4.97, "oxygen_bond_angstrom": 2.247, "share_of_its_oxygens_on_Si": 0.61, "share_of_its_oxygens_on_Hf": 0.48}}, "Si_O_Si_bridges": 39, "oxygens_on_one_Si": 17, "O_O_bonds": 0}, "structure_from_the_learned_potentials": {"cell_angstrom": [10.5, 10.5, 29.0], "elements": "O Si O O O O O O O O O O O Si Si Si O O Si Si O O O O Si Si O Si Si O Si O Si O O O O Si O Si Si O O O Si O O O O O Si O O O O O O O Si O Si O Si O O Si Si Si Si O O O Hf O O Hf Hf O O O O O O O O O O O O Hf O O O Hf O Hf O O O O O O Hf O Hf O O Hf Hf Hf O O Hf O O O Hf Hf O O O O Hf O Hf Hf O Hf O Hf O Hf O O Hf Hf O O O Hf O O O Hf Y O O Y La Y O Y O O O Y O O Y O O La O O", "tags": "01100111000100001100110111110001100100111000001010010110000111100011001111121122222111212221111211212221112211212222112211212122112221122211121211111111111111111111", "positions_angstrom": [[9.02, 7.674, 5.882], [0.445, 2.362, 15.341], [2.422, 7.065, 10.85], [6.569, 7.898, 8.491], [5.704, 0.952, 7.533], [3.705, 0.859, 19.821], [6.722, 8.108, 12.376], [3.916, 7.337, 16.277], [7.184, 9.766, 5.944], [5.627, 4.313, 5.315], [6.888, 3.154, 7.2], [1.553, 0.726, 17.966], [9.786, 10.264, 5.841], [10.114, 6.482, 6.22], [3.222, 9.884, 6.162], [6.782, 3.162, 5.572], [9.563, 2.804, 14.605], [8.77, 3.395, 11.88], [4.653, 4.762, 6.581], [9.652, 3.538, 5.856], [5.943, 6.344, 10.353], [0.489, 4.999, 12.301], [3.261, 10.345, 7.714], [5.538, 2.633, 9.595], [7.17, 6.991, 11.302], [2.179, 7.838, 9.543], [1.899, 9.408, 9.589], [3.391, 2.891, 15.064], [9.175, 4.836, 8.478], [6.327, 1.685, 5.081], [5.993, 0.391, 6.009], [7.31, 10.038, 10.147], [2.897, 7.55, 15.059], [0.166, 2.249, 5.714], [3.303, 5.57, 6.157], [2.17, 0.836, 12.174], [5.41, 5.811, 7.547], [2.508, 6.942, 6.574], [2.354, 9.135, 15.153], [5.045, 2.598, 11.146], [7.746, 8.812, 9.228], [2.224, 7.022, 8.166], [3.272, 8.268, 6.081], [9.987, 6.098, 7.812], [8.67, 9.215, 6.372], [1.891, 0.118, 5.54], [8.308, 7.652, 10.316], [4.352, 3.371, 7.418], [3.468, 3.155, 11.418], [10.084, 5.055, 5.409], [0.534, 0.724, 6.244], [9.896, 4.542, 9.869], [1.067, 7.062, 5.862], [6.052, 3.668, 11.825], [7.486, 1.196, 14.05], [8.748, 9.251, 7.994], [8.274, 3.358, 5.0], [9.363, 3.619, 7.439], [5.638, 2.512, 8.006], [2.621, 1.561, 9.683], [7.965, 2.57, 14.759], [4.117, 4.183, 14.382], [10.226, 3.974, 11.345], [4.597, 10.316, 5.441], [0.81, 0.624, 7.873], [6.348, 6.304, 8.747], [2.204, 2.059, 11.187], [7.455, 4.172, 12.444], [2.168, 0.381, 8.763], [7.698, 5.417, 8.742], [1.801, 2.94, 14.569], [0.762, 2.742, 11.1], [0.277, 7.578, 18.762], [2.064, 3.31, 18.694], [7.248, 8.947, 20.279], [2.026, 0.776, 23.567], [1.99, 10.222, 19.859], [0.3, 6.129, 20.205], [3.775, 7.175, 23.999], [3.775, 9.982, 23.94], [7.274, 9.984, 23.947], [7.277, 1.925, 23.998], [3.776, 4.733, 23.945], [6.912, 9.071, 15.974], [5.668, 3.614, 18.344], [3.719, 6.132, 20.023], [9.015, 4.779, 21.991], [2.039, 8.782, 18.291], [9.024, 7.5, 22.184], [9.024, 0.778, 23.57], [5.524, 10.027, 21.986], [5.281, 6.079, 18.063], [3.757, 7.582, 13.658], [5.526, 10.123, 19.8], [0.353, 8.862, 20.367], [2.026, 6.027, 23.572], [7.324, 6.114, 19.8], [5.295, 8.81, 18.301], [9.014, 10.028, 21.986], [0.416, 3.25, 16.691], [7.273, 4.735, 23.953], [5.524, 4.779, 21.99], [5.526, 0.778, 23.571], [7.252, 3.602, 20.336], [5.597, 5.05, 19.867], [3.721, 8.843, 20.3], [3.775, 1.923, 23.997], [0.276, 3.364, 22.472], [0.189, 2.328, 18.675], [2.012, 4.936, 19.905], [2.023, 4.775, 21.989], [8.971, 3.585, 18.452], [3.777, 8.613, 22.469], [2.026, 2.248, 22.18], [5.526, 7.5, 22.186], [2.023, 10.024, 21.984], [3.796, 7.482, 18.484], [9.018, 5.017, 19.863], [0.273, 9.982, 23.937], [0.276, 7.175, 23.997], [7.202, 0.919, 20.045], [9.007, 1.098, 18.251], [0.276, 8.612, 22.468], [5.593, 1.056, 18.022], [7.275, 3.368, 22.474], [8.958, 10.244, 19.872], [7.277, 7.176, 24.0], [3.776, 3.364, 22.471], [0.218, 3.612, 20.336], [7.35, 2.317, 18.621], [0.277, 1.924, 23.996], [9.024, 6.029, 23.575], [5.528, 2.25, 22.186], [9.282, 8.933, 18.385], [1.062, 9.739, 16.598], [5.526, 6.028, 23.575], [9.026, 2.252, 22.183], [0.274, 4.733, 23.943], [1.829, 6.338, 14.83], [3.918, 2.448, 18.601], [3.939, 3.612, 20.304], [2.025, 7.498, 22.182], [1.856, 6.122, 18.112], [7.275, 8.617, 22.472], [3.436, 10.271, 13.454], [0.466, 0.758, 15.44], [9.463, 6.136, 18.026], [0.496, 5.582, 16.464], [2.656, 5.445, 12.705], [6.044, 0.481, 15.78], [0.315, 7.897, 16.571], [5.984, 7.777, 14.513], [3.72, 3.132, 16.636], [3.992, 1.404, 14.787], [7.314, 3.888, 14.036], [5.58, 4.637, 16.278], [7.202, 2.57, 16.225], [5.105, 1.125, 11.766], [6.833, 10.411, 12.246], [6.829, 6.229, 15.746], [5.457, 9.862, 13.896], [7.347, 7.577, 17.755], [0.27, 0.887, 20.152], [7.697, 5.743, 12.193]]}, "structure_after_r2SCAN": {"cell_angstrom": [10.5, 10.5, 29.0], "elements": "O Si O O O O O O O O O O O Si Si Si O O Si Si O O O O Si Si O Si Si O Si O Si O O O O Si O Si Si O O O Si O O O O O Si O O O O O O O Si O Si O Si O O Si Si Si Si O O O Hf O O Hf Hf O O O O O O O O O O O O Hf O O O Hf O Hf O O O O O O Hf O Hf O O Hf Hf Hf O O Hf O O O Hf Hf O O O O Hf O Hf Hf O Hf O Hf O Hf O O Hf Hf O O O Hf O O O Hf Y O O Y La Y O Y O O O Y O O Y O O La O O", "tags": "01100111000100001100110111110001100100111000001010010110000111100011001111121122222111212221111211212221112211212222112211212122112221122211121211111111111111111111", "positions_angstrom": [[9.02, 7.674, 5.882], [0.649, 2.33, 15.268], [2.54, 7.079, 10.826], [6.569, 7.898, 8.491], [5.704, 0.952, 7.533], [3.955, 0.849, 19.712], [6.742, 8.093, 12.361], [4.105, 7.378, 16.18], [7.184, 9.766, 5.944], [5.627, 4.313, 5.315], [6.888, 3.154, 7.2], [1.734, 0.677, 17.892], [9.786, 10.264, 5.841], [10.114, 6.482, 6.22], [3.222, 9.884, 6.162], [6.782, 3.162, 5.572], [9.763, 2.82, 14.553], [8.881, 3.407, 11.874], [4.653, 4.762, 6.581], [9.652, 3.538, 5.856], [5.955, 6.337, 10.352], [0.584, 5.06, 12.238], [3.261, 10.345, 7.714], [5.567, 2.649, 9.586], [7.194, 6.98, 11.294], [2.209, 7.848, 9.542], [1.893, 9.408, 9.573], [3.59, 2.926, 15.006], [9.175, 4.836, 8.478], [6.327, 1.685, 5.081], [5.993, 0.391, 6.009], [7.327, 10.031, 10.14], [2.976, 7.591, 15.04], [0.166, 2.249, 5.714], [3.303, 5.57, 6.157], [2.261, 0.818, 12.162], [5.41, 5.811, 7.547], [2.508, 6.942, 6.574], [2.387, 9.135, 15.166], [5.132, 2.591, 11.156], [7.751, 8.806, 9.229], [2.224, 7.022, 8.166], [3.272, 8.268, 6.081], [9.987, 6.098, 7.812], [8.67, 9.215, 6.372], [1.891, 0.118, 5.54], [8.32, 7.639, 10.294], [4.352, 3.371, 7.418], [3.558, 3.141, 11.412], [10.084, 5.055, 5.409], [0.534, 0.724, 6.244], [9.932, 4.524, 9.842], [1.067, 7.062, 5.862], [6.162, 3.649, 11.814], [7.668, 1.196, 13.988], [8.748, 9.251, 7.994], [8.274, 3.358, 5.0], [9.363, 3.619, 7.439], [5.638, 2.512, 8.006], [2.647, 1.562, 9.666], [8.169, 2.557, 14.709], [4.305, 4.215, 14.309], [10.322, 4.0, 11.328], [4.597, 10.316, 5.441], [0.81, 0.624, 7.873], [6.348, 6.304, 8.747], [2.289, 2.053, 11.194], [7.56, 4.163, 12.432], [2.168, 0.381, 8.763], [7.698, 5.417, 8.742], [1.999, 2.931, 14.494], [0.861, 2.767, 11.11], [0.59, 7.516, 18.694], [2.327, 3.266, 18.64], [7.594, 8.946, 20.072], [2.302, 0.766, 23.471], [2.246, 10.207, 19.766], [0.576, 6.115, 20.161], [4.051, 7.165, 23.903], [4.051, 9.972, 23.844], [7.549, 9.974, 23.851], [7.552, 1.915, 23.902], [4.051, 4.723, 23.849], [7.128, 9.1, 15.894], [5.931, 3.64, 18.247], [3.979, 6.139, 19.93], [9.291, 4.769, 21.895], [2.282, 8.756, 18.205], [9.3, 7.49, 22.088], [9.3, 0.768, 23.474], [5.8, 10.017, 21.89], [5.548, 6.118, 17.967], [3.806, 7.661, 13.611], [5.798, 10.142, 19.699], [0.574, 8.848, 20.269], [2.301, 6.017, 23.476], [7.571, 6.126, 19.73], [5.554, 8.836, 18.199], [9.29, 10.018, 21.89], [0.67, 3.183, 16.633], [7.549, 4.725, 23.857], [5.8, 4.769, 21.894], [5.802, 0.768, 23.475], [7.521, 3.613, 20.242], [5.855, 5.074, 19.78], [3.994, 8.84, 20.198], [4.051, 1.913, 23.901], [0.552, 3.354, 22.376], [0.447, 2.332, 18.607], [2.283, 4.911, 19.825], [2.299, 4.765, 21.893], [9.237, 3.618, 18.352], [4.053, 8.603, 22.373], [2.302, 2.238, 22.084], [5.801, 7.49, 22.09], [2.298, 10.014, 21.888], [4.056, 7.507, 18.399], [9.269, 5.024, 19.793], [0.549, 9.972, 23.841], [0.552, 7.165, 23.901], [7.474, 0.927, 19.963], [9.262, 1.129, 18.177], [0.552, 8.602, 22.372], [5.848, 1.071, 17.964], [7.551, 3.358, 22.378], [9.26, 10.259, 19.764], [7.552, 7.166, 23.904], [4.052, 3.354, 22.375], [0.474, 3.616, 20.244], [7.614, 2.341, 18.546], [0.553, 1.914, 23.9], [9.3, 6.019, 23.479], [5.803, 2.24, 22.09], [9.834, 9.13, 18.092], [0.987, 9.716, 16.652], [5.802, 6.018, 23.479], [9.301, 2.242, 22.087], [0.55, 4.723, 23.847], [2.024, 6.278, 14.797], [4.189, 2.457, 18.527], [4.216, 3.615, 20.212], [2.301, 7.488, 22.086], [2.094, 6.062, 18.052], [7.551, 8.607, 22.376], [3.49, 10.272, 13.515], [0.618, 0.73, 15.36], [9.672, 6.181, 18.008], [0.684, 5.533, 16.401], [2.774, 5.479, 12.691], [6.228, 0.5, 15.74], [0.61, 7.718, 16.494], [6.044, 7.802, 14.532], [3.939, 3.181, 16.574], [4.184, 1.439, 14.755], [7.463, 3.878, 14.027], [5.815, 4.649, 16.203], [7.449, 2.546, 16.187], [5.204, 1.118, 11.751], [6.908, 10.396, 12.253], [7.027, 6.271, 15.669], [5.548, 9.879, 13.907], [7.614, 7.604, 17.67], [0.539, 0.894, 20.096], [7.75, 5.738, 12.167]]}, "run_times": ["melt and quench of 2 cells with the learned potential PET-MAD, 64 runs (164 atoms): 2,254 to 5,238 s each on 4 vCPUs (AMD EPYC, Intel Xeon).", "r²SCAN relaxation, 128 runs (164 atoms): 128 to 759 s each on 16 vCPUs (AMD EPYC, Intel Xeon).", "HSE06 single point, 4 runs (164 atoms): 476 to 512 s each on 16 vCPUs (AMD EPYC)."]}